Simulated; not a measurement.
{"formula": "Li3Mg2IrO6", "space_group": "C2/m", "property": "orbital make-up of the electronic states", "method": {"name": "r²SCAN, with Löwdin's projections of the states", "program": "our DFT code", "known_error": "In our tests on 61 crystals, our DFT code and VASP agreed within 0.05 eV on a centre and 1 point on a share nine times in ten, but another choice of orbitals often changes a share by 10 to 60% of itself, and typically moves a centre by 0.1 eV, or by 0.3 for an early metal's d and 0.7 for a metal's p."}, "notes": ["Our DFT code projects the states on free atoms' orbitals, made orthogonal by Löwdin's method, and our own script averages over energy, so counts and shares are approximate.", "A shell's centre is the mean energy of the middle 80% of its filled states, over all its element's atoms, and its marks are the means around their 10% and 90% points. Its count includes its share of the bonds, so a formally empty shell has one too.", "What a shell has below the lowest energy that is counted, as in the 2s bands of N, O and F, is left out, so its count can be short.", "Energies are from the valence-band top, and states are counted down to −12 eV. A shell may have gaps between its marks, so its centre is a mean and needn't be a level. Weight in a distant band can pull a mark far out, and the centre too.", "The shares of the highest filled and the lowest empty state are means over any states that are degenerate with them. Those within 0.3 eV can differ, since a flatter band nearby can outweigh that state.", "The rest of the states lies in shells that aren't named, such as most elements' outer s, or in no orbital, as between the atoms. Most metals' empty p shells aren't projected on, so their neighbours' counts and shares take in part of that weight.", "These states are calculated without spin–orbit coupling, which would split Ir 5d, and could mix or swap the make-up of the band edges.", "The remaining notes are on the crystal's structure and ground state.", "The ground state's two gaps alone don't show whether spin–orbit coupling has inverted the bands.", "With spin–orbit coupling a gap in r²SCAN is usually too narrow, unless the bands are inverted, so it needn't be nearer the real one than the gap without.", "The magnetic orders were compared without spin–orbit coupling, which is strong on Ir, and can change which is lowest.", "r²SCAN can choose the wrong magnetic order, or give one to a crystal that really has none."], "caution": "The crystal's structure or ground state is in some doubt; see the notes after the results.", "values": {"filled_shells": {"Ir 5d": {"electrons_per_atom": 6.4, "centre_eV": -4.54, "lower_mark_eV": -6.9, "upper_mark_eV": -0.4}, "O 2p": {"electrons_per_atom": 5.2, "centre_eV": -3.59, "lower_mark_eV": -6.3, "upper_mark_eV": -1.7}}, "shares_within_0.3_eV_of_the_valence_band_top_percent": {"Ir 5d": 56, "O 2p": 40, "the rest": 4}, "shares_within_0.3_eV_of_the_conduction_band_bottom_percent": {"Ir 5d": 56, "O 2p": 40, "the rest": 3}, "shares_of_the_highest_filled_state_percent": {"Ir 5d": 53, "O 2p": 44, "the rest": 3}, "shares_of_the_lowest_empty_state_percent": {"Ir 5d": 57, "O 2p": 38, "the rest": 5}}, "structure": {"cell": {"a": 5.121, "b": 8.94, "c": 5.092, "beta": 109.22}, "sites": [["Li", "2a", 0, 0, 0], ["Li", "4g", 0, 0.331, 0], ["Mg", "4h", 0, 0.1691, 0.5], ["Ir", "2d", 0, 0.5, 0.5], ["O", "4i", 0.2592, 0, 0.7254], ["O", "8j", 0.2377, 0.3388, 0.7341]], "relaxed_in": "r²SCAN", "starting_structure": "a calculated one, made by putting other elements into a structure from the Materials Project or the Crystallography Open Database and relaxing it with the learned potential PET-OMat"}, "ground_state": {"method": "r²SCAN", "program": "our DFT code", "energy_above_hull_meV_per_atom": 12, "magnetic_order": "antiferromagnetic"}, "notes_on_the_results": {"notes": ["The remaining notes are on the crystal's structure and ground state.", "Without a U, the gap in r²SCAN of a compound with moments on an open d shell can be several times too narrow.", "By the formula's charges, its Ir has four 5d electrons, and in an octahedron spin–orbit coupling usually leaves such an ion with no moment (J = 0). So the real crystal may well have no moments on Ir, and no order of them. In our tests K₂OsBr₆ and Ba₂YIrO₆ kept their moments even with the coupling, though both are really non-magnetic (Warzanowski et al., doi:10.1103/PhysRevB.108.125120, 2023; and Hammerath et al., arXiv:1707.06027, 2017)."]}, "run_times": {"this_property": ["Our DFT code, r²SCAN single point with density of states (24 atoms, 147 k-points, 1,014-point k-mesh for the density of states, spin-polarised): 87 s on 16 vCPUs (Intel Xeon)."]}}